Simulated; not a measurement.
{"material": "amorphous Sb₂₇Ge₁₄Te₅₉", "family": "selector and phase-change alloys", "design": {"base": "Te", "second": "Ge", "second_percent": 14, "third": "Sb", "third_percent": 27, "fourth": null, "fourth_percent": 0}, "nominal_atomic_percent": {"Ge": 14.0, "Sb": 27.0, "Te": 59.0}, "method": "One cell of this glass, which learned potentials quenched from the melt and DFT then relaxed. One cell's values scatter about the glass's. The melts were cooled under a load, which was chosen to bring six trial glasses near their measured densities. So fast a quench leaves more disorder than a real glass has, and the composition may really crystallise or unmix. The cells were relaxed in r²SCAN+rVV10 at one k-point, without spin, first by VASP and then more tightly by our DFT code, which moved this cell's atoms by up to 0.39 Å. The density, the neighbours, the spectrum and HSE06's levels are our DFT code's, of the cells as it left them. The moduli, the formation energy and any dielectric constant are VASP's, of the cells as VASP had left them. A cell counts as relaxed if no force is over 0.15 eV/Å. A learned potential proposes how the ions follow a strain or a field, and directions in which it slides are pinned. That can leave one cell's modulus a fifth too high. The moduli are Voigt's averages, an upper bound. Neighbours are counted within 0.4 Å of the sum of their covalent radii but not across four-membered rings, and their means are over the atoms. The mean bond length averages each kind of bond's median. The formation energy is from the elements' crystals and molecules, whose runs had their own cutoff and k-meshes, with no correction. The electrons' responses are plain r²SCAN's. The spectrum is our DFT code's, of independent electrons on a 2×2×2 mesh, with the empty bands raised by HSE06's shift. Tauc's line is fitted where α is 100,000 to 400,000 per cm. The index is at 1550 nm, from that spectrum alone. The index leaves out the defects' absorption, below the Tauc gap or under 0.25 eV in r²SCAN. From that cut up to the foot of the range of Tauc's fit, or to 0.2 eV above the cut if that is higher, ε₂ is capped by a curve of Tauc's form, (1 − cut/E)², which is scaled to meet the spectrum there, so that ε₂ falls to zero with no step. That shape is a choice. The cut, and the share of ε₂ that the cap keeps, are the whole glass's. A nearly gapless cell's index can be a fifth from the others'. In plain r²SCAN this cell's gap is 0.57 eV at Γ, but 0.50 eV on the spectrum's mesh, so a gap at Γ overstates its band gap.", "check_against_measurements": {"summary": "Against measurements on chalcogenide films and glasses, this method's mean error, and its root-mean-square error in a change, were: density 3% low and 4% (32 cases, and 1 with no value); Young's modulus 14% low and 20% (32 cases); index 7% high and 11% (18 cases); dielectric constant κ 4% high and 24% (8 cases, and 2 with no value); Tauc gap 22% low and 29% (27 cases). Over amorphous materials of all sorts, they were 1% high and 2% for 50 bond lengths, and 1% high and 13% for 53 coordination numbers. Between like materials the Tauc gap did no better than predicting no change. There were too few cases to judge dielectric constant κ. No formation energy or thermal conductivity was compared. The check didn't have the cap on the spectrum, or our DFT code's relaxation, spectra and levels, so the errors with those are untested.", "properties": {"density": {"bar": "met", "least_change_taken_as_resolved": "10%"}, "Young's modulus": {"bar": "missed, with an error in a change of 20%, against a bar of 13% and 44% for predicting no change", "least_change_taken_as_resolved": "22%"}, "refractive index": {"bar": "missed, with an error in a change of 11%, against a bar of 3.5% and 22% for predicting no change", "least_change_taken_as_resolved": "13%"}, "mean bond length": {"bar": "missed, with an error in a change of 2.7% among films, against a bar of 2% and 22% for predicting no change", "least_change_taken_as_resolved": "4%"}, "mean coordination number": {"bar": "missed, with an error in a change of 13% (15% among films), against a bar of 10% and 69% for predicting no change", "least_change_taken_as_resolved": "17%"}}, "failed": {"Tauc gap, between like materials": "an error in a change of 29%, against a bar of 9% and 24% for predicting no change"}}, "atoms_in_the_cell": {"Ge": 14, "Sb": 26, "Te": 58}, "density_g_per_cm3": 5.756, "youngs_modulus_gpa": null, "mean_coordination": 2.653, "mean_bond_length_angstrom": 2.834, "formation_energy_ev_per_atom": 0.017, "refractive_index": 4.832, "tauc_gap_ev": 0.718, "bulk_modulus_gpa": null, "shear_modulus_gpa": null, "hse06_gap_between_levels_at_gamma_ev": 0.819, "failures": ["It gave no response to a field. As VASP had left it, its gap in r²SCAN is under 0.25 eV, which is too narrow for a finite field."], "structure_from_the_learned_potential": {"cubic_cell_side_angstrom": 14.79, "positions_angstrom": {"Ge": [[10.201, 13.349, 2.338], [9.534, 3.062, 9.811], [8.051, 8.802, 5.381], [12.311, 5.052, 1.878], [10.358, 1.348, 1.103], [3.267, 0.454, 10.871], [7.816, 6.541, 8.815], [9.984, 14.08, 6.075], [14.427, 13.974, 0.309], [12.362, 14.026, 3.507], [14.042, 10.708, 1.683], [11.471, 8.372, 14.288], [2.614, 6.55, 7.338], [0.216, 7.923, 2.21]], "Sb": [[8.212, 4.614, 1.341], [9.154, 12.054, 9.288], [13.409, 6.356, 5.613], [12.493, 1.572, 12.129], [13.839, 13.441, 6.967], [6.013, 13.924, 8.269], [14.142, 9.001, 11.071], [0.595, 2.983, 7.225], [7.585, 0.572, 11.467], [11.989, 6.065, 10.093], [10.37, 5.034, 6.355], [1.5, 4.74, 10.992], [6.101, 0.964, 13.98], [4.698, 7.821, 11.358], [11.7, 12.502, 10.806], [3.268, 5.957, 14.785], [1.546, 13.59, 3.626], [5.441, 10.014, 8.168], [5.047, 12.179, 0.639], [6.297, 4.674, 4.815], [2.005, 4.77, 3.774], [7.439, 8.543, 0.909], [5.494, 13.083, 4.463], [5.652, 3.998, 12.092], [3.951, 8.708, 3.9], [3.019, 11.327, 11.381]], "Te": [[9.312, 5.536, 11.064], [7.105, 12.6, 11.239], [12.69, 14.676, 9.366], [7.169, 11.737, 6.421], [3.804, 13.775, 13.354], [5.796, 7.703, 6.583], [11.959, 3.615, 8.563], [9.841, 10.171, 0.629], [10.527, 14.321, 12.709], [10.328, 10.827, 3.646], [10.818, 5.881, 14.509], [13.87, 11.993, 4.304], [14.202, 0.773, 2.437], [1.237, 7.665, 5.18], [12.022, 0.858, 5.618], [8.56, 6.336, 4.152], [13.713, 4.934, 12.245], [3.137, 11.594, 5.14], [12.407, 12.315, 0.239], [8.119, 3.663, 7.541], [14.065, 8.645, 14.486], [4.75, 6.105, 2.916], [6.275, 6.218, 13.71], [13.096, 9.756, 8.501], [0.211, 11.6, 11.84], [1.415, 0.17, 6.424], [1.416, 12.117, 0.894], [6.018, 10.054, 13.797], [12.427, 2.57, 14.782], [0.615, 5.306, 1.129], [10.866, 11.644, 6.398], [2.825, 8.844, 1.283], [12.083, 7.377, 3.314], [0.262, 5.853, 8.502], [3.143, 3.343, 13.243], [6.585, 9.968, 3.222], [10.171, 7.524, 7.625], [2.136, 7.406, 12.653], [5.427, 1.646, 9.736], [2.343, 2.567, 1.913], [3.087, 13.118, 9.162], [1.164, 1.993, 9.963], [0.209, 0.43, 12.889], [2.762, 8.981, 9.477], [11.319, 9.025, 11.727], [8.67, 2.628, 14.113], [4.864, 5.478, 9.768], [5.118, 0.583, 6.037], [3.187, 3.884, 6.474], [3.921, 0.319, 2.441], [8.485, 14.6, 4.094], [10.287, 3.389, 2.961], [14.038, 3.824, 4.54], [7.393, 9.099, 10.034], [8.963, 0.004, 8.387], [0.577, 11.074, 7.723], [6.47, 2.801, 2.711], [7.418, 13.691, 0.561]]}}, "structure_relaxed_by_dft": {"cubic_cell_side_angstrom": 14.951, "positions_angstrom": {"Ge": [[10.174, 13.378, 2.395], [9.655, 3.17, 9.798], [8.185, 8.888, 5.534], [12.465, 4.986, 2.023], [10.249, 1.37, 1.327], [3.303, 0.565, 11.043], [7.925, 6.797, 8.933], [10.061, 14.249, 6.123], [14.576, 14.006, 0.217], [12.324, 14.345, 3.453], [14.269, 10.736, 1.7], [11.724, 8.34, 14.52], [2.677, 6.452, 7.372], [0.359, 7.831, 2.182]], "Sb": [[8.274, 4.668, 1.337], [9.34, 12.231, 9.46], [13.645, 6.392, 5.532], [12.678, 1.375, 12.117], [14.026, 13.535, 6.917], [6.047, 14.038, 8.406], [14.396, 9.172, 11.21], [0.534, 2.935, 7.282], [7.7, 0.647, 11.63], [12.111, 6.161, 10.233], [10.377, 5.205, 6.423], [1.369, 4.803, 11.059], [6.161, 0.913, 14.105], [4.638, 7.91, 11.6], [11.854, 12.637, 11.016], [3.438, 5.668, 14.865], [1.647, 13.899, 3.548], [5.503, 10.12, 8.317], [5.161, 12.275, 0.64], [6.334, 4.859, 4.825], [2.031, 4.641, 3.698], [7.377, 8.607, 0.936], [5.512, 13.309, 4.557], [5.811, 4.086, 11.974], [4.073, 8.945, 3.933], [3.108, 11.455, 11.417]], "Te": [[9.465, 5.611, 11.176], [7.304, 12.823, 11.383], [12.839, 14.833, 9.586], [7.135, 11.835, 6.481], [3.987, 13.9, 13.516], [5.915, 7.842, 6.714], [12.058, 3.762, 8.596], [9.913, 10.04, 0.581], [10.68, 14.484, 12.927], [10.388, 10.938, 3.71], [11.041, 5.85, 14.764], [13.986, 12.405, 4.244], [14.095, 0.955, 2.11], [1.299, 7.566, 5.168], [12.036, 0.947, 5.618], [8.607, 6.48, 4.203], [13.757, 5.062, 12.363], [2.989, 11.918, 5.083], [12.591, 12.346, 0.269], [8.174, 3.841, 7.561], [14.35, 8.706, 14.658], [4.715, 6.302, 2.978], [6.357, 6.235, 13.78], [13.136, 10.214, 8.834], [0.336, 11.729, 12.059], [1.378, 0.226, 6.468], [1.479, 12.278, 0.978], [6.055, 10.144, 13.944], [12.518, 2.343, 0.202], [0.712, 5.208, 1.111], [10.958, 11.791, 6.371], [2.786, 9.105, 1.432], [12.373, 7.46, 3.297], [0.329, 5.925, 8.62], [3.435, 3.232, 13.289], [6.72, 10.164, 3.246], [10.192, 7.745, 7.676], [2.184, 7.353, 13.004], [5.517, 1.642, 9.831], [2.447, 2.397, 1.888], [3.039, 13.396, 9.314], [1.12, 2.027, 10.1], [0.274, 0.454, 13.076], [2.712, 9.126, 9.695], [11.573, 9.026, 11.966], [8.869, 2.707, 14.321], [4.719, 5.634, 9.874], [5.197, 0.59, 6.214], [3.153, 3.813, 6.599], [4.134, 0.232, 2.457], [8.513, 14.693, 4.12], [10.26, 3.51, 3.108], [14.22, 3.76, 4.562], [7.371, 9.226, 10.243], [9.096, 14.9, 8.489], [0.481, 11.072, 7.542], [6.459, 2.961, 2.74], [7.545, 13.795, 0.481]]}}, "structure_as_vasp_had_left_it": {"cubic_cell_side_angstrom": 14.937, "positions_angstrom": {"Ge": [[10.262, 13.455, 2.368], [9.676, 3.115, 9.796], [8.16, 8.855, 5.456], [12.502, 5.009, 1.981], [10.375, 1.293, 1.127], [3.308, 0.583, 11.032], [7.9, 6.734, 8.902], [10.048, 14.218, 6.085], [14.612, 14.064, 0.316], [12.47, 14.202, 3.517], [14.155, 10.774, 1.717], [11.68, 8.353, 14.485], [2.686, 6.514, 7.386], [0.317, 7.929, 2.159]], "Sb": [[8.318, 4.621, 1.315], [9.375, 12.223, 9.422], [13.6, 6.472, 5.548], [12.77, 1.574, 12.275], [13.907, 13.54, 7.058], [6.033, 14.012, 8.386], [14.286, 9.17, 11.234], [0.521, 3.005, 7.298], [7.743, 0.635, 11.56], [12.072, 6.172, 10.189], [10.389, 5.133, 6.399], [1.413, 4.86, 11.11], [6.224, 0.966, 14.043], [4.671, 7.915, 11.539], [11.915, 12.668, 10.954], [3.347, 5.913, 14.895], [1.449, 13.704, 3.698], [5.484, 10.105, 8.267], [5.151, 12.261, 0.603], [6.349, 4.719, 4.824], [2.016, 4.753, 3.775], [7.37, 8.588, 0.878], [5.505, 13.197, 4.526], [5.666, 4.033, 12.087], [4.064, 8.883, 3.925], [3.105, 11.49, 11.474]], "Te": [[9.438, 5.571, 11.156], [7.352, 12.79, 11.376], [13.001, 14.825, 9.548], [7.179, 11.81, 6.425], [3.937, 13.867, 13.483], [5.894, 7.808, 6.665], [12.082, 3.749, 8.593], [9.877, 10.07, 0.538], [10.734, 14.565, 12.836], [10.368, 10.94, 3.626], [11.061, 5.825, 14.716], [13.949, 12.128, 4.318], [14.325, 0.826, 2.381], [1.28, 7.669, 5.19], [12.075, 0.876, 5.635], [8.592, 6.378, 4.177], [13.748, 5.104, 12.352], [3.064, 11.716, 5.138], [12.564, 12.441, 0.247], [8.187, 3.762, 7.55], [14.301, 8.723, 14.584], [4.718, 6.176, 2.995], [6.371, 6.186, 13.827], [13.067, 10.184, 8.807], [0.293, 11.741, 12.039], [1.279, 0.207, 6.484], [1.447, 12.225, 1.01], [6.063, 10.153, 13.873], [12.529, 2.491, 0.051], [0.678, 5.278, 1.129], [10.956, 11.747, 6.324], [2.835, 9.025, 1.367], [12.305, 7.449, 3.259], [0.335, 5.921, 8.614], [3.237, 3.363, 13.416], [6.704, 10.119, 3.214], [10.18, 7.676, 7.654], [2.139, 7.513, 12.928], [5.527, 1.637, 9.793], [2.402, 2.471, 1.934], [3.04, 13.391, 9.325], [1.162, 2.102, 10.095], [0.35, 0.456, 13.111], [2.788, 9.107, 9.635], [11.48, 9.068, 11.938], [8.787, 2.643, 14.253], [4.709, 5.576, 9.895], [5.133, 0.514, 6.177], [3.155, 3.842, 6.557], [3.876, 0.216, 2.526], [8.502, 14.696, 4.099], [10.358, 3.39, 3.007], [14.157, 3.844, 4.589], [7.359, 9.172, 10.196], [9.112, 14.885, 8.46], [0.496, 11.137, 7.761], [6.45, 2.899, 2.649], [7.523, 13.826, 0.5]]}}, "notes_on_the_results": {"why_null": "Values of youngs_modulus_gpa, bulk_modulus_gpa and shear_modulus_gpa that aren't known to be sound are left out."}, "run_times": ["melt and quench on a learned NEP in LAMMPS, and an anneal on PET-MAD-S 1.6, 6 runs (98 to 102 atoms): 816 to 1,701 s each on 4 vCPUs (AMD EPYC, Intel Xeon).", "r²SCAN+rVV10 relaxation in our DFT code, 6 runs (98 to 102 atoms): 78 to 324 s each on 8 vCPUs (AMD EPYC, Intel Xeon).", "r²SCAN optical spectrum and HSE06 levels in our DFT code, 6 runs (98 to 102 atoms): 122 to 218 s each on 16 vCPUs (AMD EPYC, Intel Xeon)."]}